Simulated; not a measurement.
{"property": "how strain changes a hop's barrier", "host": "germanium", "formula": "Ge", "defect": "an interstitial Mg", "symbol": "Mg_i", "method": "Plane-wave PAW DFT, in a supercell of 256 sites with one k-point away from Γ, Gaussian smearing of 0.01 eV and no symmetry, at 0 K and without vibrations, dispersion or spin–orbit coupling. The starts are the lowest form and the highest saddle of the lowest path for long-range travel that a search with elastic bands had found in r²SCAN, without strain and with an older build. r²SCAN relaxed the atoms to 0.005 eV/Å without strain, and to 0.01 at each strain of the series. The saddle, to twice those forces, came from a minimum-mode search that tested its curvature and order once but not its ends, and was mostly followed by relaxations across that mode and our own Newton steps along it. HSE06 and PBEsol each moved the atoms again, without strain. Each method has its own lattice and elastic constants, and its cutoff's middle is 450 eV in r²SCAN, 390 eV in HSE06 and 390 eV in PBEsol. Each relaxed cell was searched for lower electronic states. A strained one starts from the unstrained structure and magnetic order, so another form may come lower under strain. Dipoles come from the stress less the perfect supercell's, averaged over the defect's own symmetry. Charged formation energies have Kumagai and Oba's correction, with r²SCAN's static permittivity and its slope in the strain. Their dipoles take the band edge's own slope, in place of the program's estimated offset. A barrier is a plain difference of energies.", "known_error": "This kind missed its check against measurements. The main methods missed five measured migration volumes, all small, by 93% of their mean size on average. Only one was in a host with a gap, germanium, where r²SCAN has the right sign but over twice the size. No saddle's anisotropy was checked. A migration volume can depend on the supercell's size, mostly in oxides and Ge. In r²SCAN a larger supercell changed 13 of 77 migration volumes by over 10% and 0.5 Å³, with a median of 19% among those. Ten of them were among the 32 in oxides, and two among the five in Ge.", "definitions": "Strain and stress are positive in tension. The conventional cell's a lies along x and its b in the plane of x and y, and tensors are listed as xx, yy, zz, yz, xz and xy. The elastic dipole is minus the formation energy's slope in the strain, with the atoms' chemical potentials fixed. The relaxation volume is that energy's slope in the pressure, where 1 Å³ is 6.24 meV/GPa. It's the crystal's change of volume at a fixed number of sites. An atom's listed neighbours are only its nearest, and may leave out bonds that are over about a tenth longer. A charged defect's values depend on where its electrons go, and have the Fermi level tied to the valence band's top unless they name the conduction band. Where a strain splits either edge, dipoles and slopes take its mean. Germanium's gap and conduction edge are taken at L, as in the real crystal, though a method can put Γ lower. The barrier is the saddle's energy over the lowest form's, which needn't lie beside it, and leaves out the defect's formation. The migration dipole is the saddle's less the mean over the lowest form's orientations, and a positive migration volume means that pressure raises the barrier. Under biaxial strain the crystal is a film on the named plane with a free face, and under uniaxial stress a bar along the named direction with free sides, both by linear elasticity. Slopes are for the printed orientation under each equivalent plane or direction. The series takes at each sign the one that lowers the energy most, as if the defect could turn, and does so for the form and the saddle separately, so it gives the easiest copy of this hop, which needn't be enough for long-range travel. The barrier's slopes hold only while a strain splits the lowest form's orientations by less than kT.", "notes": ["In this host relaxation volumes, and the slopes that follow from them, depend on the supercell's size. In r²SCAN a larger supercell changed 9 of 13 tested states' relaxation volumes in this host by 12 to 36%.", "This charge needn't be the stable one at a given Fermi level."], "host_crystal": {"space_group": "Fd-3m", "a_b_c_Å": {"r²SCAN": [5.676, 5.676, 5.676], "HSE06": [5.686, 5.686, 5.686], "PBEsol": [5.676, 5.676, 5.676]}, "volume_per_atom_Å3": {"r²SCAN": 22.86, "HSE06": 22.98, "PBEsol": 22.85}, "bulk_modulus_GPa": {"r²SCAN": 72, "HSE06": 72, "PBEsol": 68}, "elastic_constants_in_r²SCAN_GPa": {"C11": 127, "C12": 44, "C44": 67}, "band_gap_eV": {"r²SCAN": 0.43, "HSE06": 0.74, "PBEsol": 0.09}, "gap_under_pressure_meV_per_GPa": {"r²SCAN": 46.5, "HSE06": 50.6, "PBEsol": 44.1}}, "lowest_form": {"charge": 2, "net_spin_μB": 0, "structure_in_r²SCAN": {"point_group_within_0.04_Å": "-43m", "in_words": "One Mg lies between the sites, with 4 Ge at 2.60 Å and 6 Ge at 2.90 Å.", "nearest_atoms_Å": ["Mg 0.00 0.00 0.00", "Ge -1.50 -1.50 1.50", "Ge 1.50 1.50 1.50", "Ge 1.50 -1.50 -1.50", "Ge -1.50 1.50 -1.50", "Ge 0.00 0.00 -2.90", "Ge 0.00 -2.90 0.00", "Ge 2.90 0.00 0.00", "Ge -2.90 0.00 0.00", "Ge 0.00 2.90 0.00", "Ge 0.00 0.00 2.90"]}, "Bader_charges_and_volumes_in_r²SCAN": "Mg +1.63 e and 5.7 Å³", "elastic_dipole_eV": {"r²SCAN": [8.9, 8.9, 8.9, 0.0, 0.0, 0.0], "HSE06": [8.6, 8.6, 8.6, 0.0, 0.0, 0.0], "PBEsol": [8.5, 8.5, 8.5, 0.0, 0.0, 0.0]}, "relaxation_volume_Å3": {"r²SCAN": 19.9, "HSE06": 19.0, "PBEsol": 20.1}, "relaxation_volume_with_the_Fermi_level_at_the_conduction_band_Å3": {"r²SCAN": 34.8, "HSE06": 35.2, "PBEsol": 34.3}}, "saddle": {"charge": 2, "net_spin_μB": 0, "structure_in_r²SCAN": {"point_group_within_0.04_Å": "-3m", "in_words": "One Mg lies between the sites, with 6 Ge at 2.55 Å.", "nearest_atoms_Å": ["Mg 0.00 0.00 0.00", "Ge -0.78 -0.78 -2.30", "Ge 0.78 0.78 2.30", "Ge 2.30 -0.78 0.78", "Ge 0.78 -2.30 -0.78", "Ge -0.78 2.30 0.78", "Ge -2.30 0.78 -0.78"]}, "Bader_charges_and_volumes_in_r²SCAN": "Mg +1.61 e and 6.1 Å³", "elastic_dipole_eV": {"r²SCAN": [11.3, 11.3, 11.3, 1.6, 1.6, -1.6], "HSE06": [11.0, 11.0, 11.0, 1.7, 1.7, -1.7], "PBEsol": [10.7, 10.7, 10.7, 1.6, 1.6, -1.6]}, "relaxation_volume_Å3": {"r²SCAN": 25.3, "HSE06": 24.3, "PBEsol": 25.2}, "relaxation_volume_with_the_Fermi_level_at_the_conduction_band_Å3": {"r²SCAN": 40.2, "HSE06": 40.6, "PBEsol": 39.4}}, "hop": {"largest_moves_between_its_ends": "Mg by (1.4, 1.4, -1.4) Å", "barrier_eV": {"r²SCAN": 0.78, "HSE06": 0.79, "PBEsol": 0.74}, "migration_dipole_eV": {"r²SCAN": [2.4, 2.4, 2.4, 1.6, 1.6, -1.6], "HSE06": [2.4, 2.4, 2.4, 1.7, 1.7, -1.7], "PBEsol": [2.2, 2.2, 2.2, 1.6, 1.6, -1.6]}, "migration_volume_Å3": {"r²SCAN": 5.4, "HSE06": 5.3, "PBEsol": 5.1}, "slopes_of_the_barrier": {"meV_per_%_of_biaxial_strain": {"(0 0 1), (0 1 0), (1 0 0)": {"r²SCAN": -32, "HSE06": -31, "PBEsol": -25}}, "meV_per_%_of_strain_under_uniaxial_stress": {"[1 1 0], [1 0 -1], [0 1 -1]": {"r²SCAN": 1, "HSE06": 2, "PBEsol": 4}, "[1 -1 0], [0 1 1], [1 0 1]": {"r²SCAN": -32, "HSE06": -32, "PBEsol": -29}}}, "classical_rates_with_an_assumed_prefactor_of_1e13_per_s": {"at_400_°C": {"log10_of_hops_per_s": {"r²SCAN": 7.2, "HSE06": 7.1, "PBEsol": 7.4}, "factor_at_1_GPa_of_pressure": {"r²SCAN": 0.56, "HSE06": 0.56, "PBEsol": 0.58}, "range_of_the_methods_in_decades": 0.3}}}, "agreement_of_the_methods": "Each of the defect's volumes and slopes has 3 methods. Of the 7 that aren't close to zero, they agree on every sign, and their range is a median 5% of the largest size.", "series_in_r²SCAN": {"hydrostatic_pressure": {"volume_change_%": [-1.5, 0.0, 1.5], "pressure_GPa": [1.12, 0.0, -1.04], "lowest_form": {"mean_distance_from_Mg_to_its_10_nearest_Ge_Å": [2.767, 2.781, 2.794]}, "saddle": {"mean_distance_from_Mg_to_its_6_nearest_Ge_Å": [2.541, 2.552, 2.564]}, "barrier_eV": [0.817, 0.78, 0.744]}, "biaxial_strain_on_(0 0 1)_unless_another_is_named": {"strain_%": [-2.0, -1.0, 0.0, 1.0, 2.0], "stress_GPa": [-3.03, -1.46, 0.0, 1.35, 2.52], "volume_change_per_unit_strain": 1.3, "lowest_form": {"mean_distance_from_Mg_to_its_10_nearest_Ge_Å": [2.758, 2.77, 2.781, 2.793, 2.804]}, "saddle": {"mean_distance_from_Mg_to_its_6_nearest_Ge_Å": [2.533, 2.543, 2.552, 2.562, 2.572]}, "barrier_eV": [0.842, 0.812, 0.78, 0.748, 0.716]}, "uniaxial_stress_along_[1 1 0]_unless_another_is_named": {"strain_%": [-1.0, 0.0, 1.0], "stress_GPa": [-1.42, 0.0, 1.34], "volume_change_per_unit_strain": 0.64, "lowest_form": {"mean_distance_from_Mg_to_its_10_nearest_Ge_Å": [2.775, 2.781, 2.787]}, "saddle": {"direction": ["[1 1 0]", null, "[1 -1 0]"], "mean_distance_from_Mg_to_its_6_nearest_Ge_Å": [2.55, 2.552, 2.56]}, "barrier_eV": [0.778, 0.78, 0.749]}}, "run_times": ["r²SCAN relaxation and search for lower states of the perfect supercell, in the DFT code (256 atoms): 252 s on 32 vCPUs (AMD EPYC).", "r²SCAN relaxation and search for lower states, in the DFT code (257 atoms): 264 s on 32 vCPUs (AMD EPYC).", "r²SCAN relaxations and searches for lower states under strain of the perfect supercell, in the DFT code, 4 runs (256 atoms): 372 to 753 s each on 32 vCPUs (AMD EPYC).", "r²SCAN relaxations and searches for lower states under strain, in the DFT code (257 atoms): 2,005 s on 32 vCPUs (AMD EPYC).", "r²SCAN saddle search and search for lower states, in the DFT code (257 atoms): 958 s on 32 vCPUs (AMD EPYC).", "r²SCAN saddle searches and searches for lower states under strain, in the DFT code (257 atoms): 2,265 s on 32 vCPUs (AMD EPYC).", "HSE06 relaxation and search for lower states of the perfect supercell, in the DFT code (256 atoms): 84 s on one H200.", "HSE06 relaxation and search for lower states, in the DFT code (257 atoms): 85 s on one H100.", "HSE06 saddle search and search for lower states, in the DFT code (257 atoms): 89 s on one H100.", "PBEsol relaxation and search for lower states of the perfect supercell, in the DFT code (256 atoms): 150 s on 32 vCPUs (AMD EPYC).", "PBEsol relaxation and search for lower states, in the DFT code (257 atoms): 234 s on 32 vCPUs (AMD EPYC).", "PBEsol saddle search and search for lower states, in the DFT code (257 atoms): 212 s on 32 vCPUs (AMD EPYC)."]}